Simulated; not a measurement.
{"formula": "C7H5ClN2O3", "space_group": "P2_1/c", "property": "Bader charges", "method": {"name": "r²SCAN+rVV10, with Bader's analysis of the density", "program": "our DFT code", "known_error": "In our tests on over 100 crystals, our DFT code's and VASP's mean charges of an element differed by 0.01 e in the median, and by about 0.3 e at most, in perchlorates, where our DFT code's match a calculation with all the electrons."}, "notes": ["Sites are numbered by element in the order of the structure's list, and are given only where an element's atoms differ by 0.05 e or more.", "A Bader charge is not an oxidation state: in a salt it's usually smaller, and in an alloy it also counts how the atoms share the space.", "Our own script averages the atoms' charges, and gives any maximum of the density on a bond between two like atoms of a non-metal or metalloid to those atoms.", "The remaining notes are on the crystal's structure and ground state.", "In a crystal of molecules, the gap in r²SCAN+rVV10 was typically 35 to 45% narrower than by G₀W₀ in our tests."], "values": {"mean_charges_e": {"C": 0.28, "H": 0.28, "O": -0.75, "N": -0.48, "Cl": -0.16}, "charges_of_unlike_sites_e": {"C1": 0.02, "C2": 0.1, "C3": 0.29, "C4": 0.02, "C5": 0.01, "C6": -0.02, "C7": 1.57, "H1": 0.14, "H2": 0.14, "H3": 0.11, "H4": 0.51, "H5": 0.48, "O1": -1.26, "O2": -0.52, "O3": -0.46, "N1": 0.36, "N2": -1.33}, "mean_basin_volumes_Å3": {"C": 9.1, "H": 4.5, "O": 16.2, "N": 11.9, "Cl": 29.0}}, "structure": {"cell": {"a": 8.879, "b": 7.16, "c": 13.571, "beta": 118.94}, "sites": [["C", "4e", 0.0229, 0.2142, 0.4801], ["C", "4e", 0.0582, 0.6303, 0.3939], ["C", "4e", 0.103, 0.7086, 0.4992], ["C", "4e", 0.1141, 0.1322, 0.189], ["C", "4e", 0.1944, 0.2155, 0.5623], ["C", "4e", 0.2389, 0.2076, 0.1676], ["C", "4e", 0.3216, 0.1269, 0.5344], ["H", "4e", 0.014, 0.6533, 0.1014], ["H", "4e", 0.1486, 0.0773, 0.2717], ["H", "4e", 0.3709, 0.2085, 0.2353], ["H", "4e", 0.4242, 0.5974, 0.9154], ["H", "4e", 0.4693, 0.7422, 0.8291], ["O", "4e", 0.2697, 0.0259, 0.4495], ["O", "4e", 0.3068, 0.6761, 0.1699], ["O", "4e", 0.3903, 0.6197, 0.5893], ["N", "4e", 0.2791, 0.717, 0.5915], ["N", "4e", 0.488, 0.1563, 0.6037], ["Cl", "4e", 0.2015, 0.537, 0.3567]], "relaxed_in": "r²SCAN+rVV10", "starting_structure": "a measured one from the Crystallography Open Database"}, "ground_state": {"method": "r²SCAN+rVV10", "program": "our DFT code", "energy_above_hull_meV_per_atom": 408, "magnetic_order": "none"}, "notes_on_the_results": {"notes": ["The remaining notes are on the crystal's structure and ground state.", "Its volume ends 7% smaller than in the measured structure from which it began. The calculation leaves out thermal and zero-point expansion."]}, "run_times": {"this_property": ["Our DFT code, r²SCAN+rVV10 single point with Bader charges (72 atoms, 60 k-points): 43 s on 16 vCPUs (AMD EPYC)."]}}